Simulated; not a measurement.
{"formula": "Mn2N", "space_group": "Pbcn", "property": "a calculation that gave no result", "of": {"calculation": "a search for hops in a learned potential", "settings": {"ion": "N", "by": "interstitial"}}, "method": {"name": "a search for hops in a learned potential, for the crystal as relaxed in r²SCAN", "program": "UPET 0.3.1, and the DFT code"}, "notes": ["The remaining notes are on the crystal's structure and ground state.", "r²SCAN can give a metal moments that are too large, or that the real one lacks, and can choose the wrong order.", "r²SCAN's large moments on Mn made several metals' volumes over 5% too large in our tests."], "caution": "The crystal's structure or ground state is in some doubt; see the notes after the results.", "structure": {"cell": {"a": 4.641, "b": 5.756, "c": 4.984}, "sites": [["Mn", "8d", 0.2473, 0.1255, 0.0874], ["N", "4c", 0, 0.3705, 0.25]], "relaxed_in": "r²SCAN", "starting_structure": "a calculated one from the Materials Project"}, "ground_state": {"method": "r²SCAN", "program": "dft", "energy_above_hull_meV_per_atom": 38, "magnetic_order": "antiferromagnetic"}, "notes_on_the_results": {"notes": ["No barrier is given for interstitial N, since the search in the learned potential failed to reach the saddle of a hop that may decide the barrier. So DFT had no sound path to calculate. The search ran in the learned potential PET-OMat, in a supercell of 96 atoms that repeats every 10.9 Å, with the crystal's lattice held. The interstitial and its saddles were then relaxed again in a cell of 288 atoms (13.6 Å), whose energies are given. The interstitial is at (0.00, 0.12, 0.75), with 6 Mn at 1.99 to 2.05 Å and 5 N at 2.57 to 2.90 Å. Energies are counted from the interstitial's lowest form. The lowest hops are one in which 2 atoms move, but not in step, by 2.33 and 2.32 Å, with its saddle at 0.70 eV; one in which 2 atoms move together, by 2.89 and 2.32 Å, at 1.16 eV; one in which 2 atoms move together, by 2.80 and 2.32 Å, at 1.16 eV; one of 2.82 Å along ⟨012⟩, at 1.23 eV; one in which 2 atoms move, but not in step, by 2.89 and 2.32 Å, at 1.39 eV. Of 23 candidate hops, 8 were followed to a saddle. As the potential relaxes them, without DFT, the hops that it followed to a saddle cross the crystal along a at 0.70 eV, which is at best an upper limit. That figure doesn't count as a value. Halfway along, and roughly relaxed by the potential in the smaller cell, one hop whose saddle wasn't reached lies at 0.11 eV. The search broke down there, so that is no result. Its band had its highest image at 23.81 eV when given up, which is no result either. Every barrier, place, length and energy here, but the perfect crystal's, comes from structures that the learned potential relaxed and DFT didn't. Fixed settings of the search for hops, unless a run says otherwise: BFGS relaxes the defect's forms to 0.015 eV/Å or for 150 steps, whichever comes first. Each hop is first relaxed halfway along, in up to 5 of the roomiest ways past the atoms in between. Only hops that may bear on a barrier, and a few more, get a band, by one of those ways. Another way gets one only if its middle lies below that band's top, so a lower way can be missed. A band starts with 5 to 9 images between its ends, and has springs of 1 eV/Å² and the improved tangent. FIRE moves it to 0.3 eV/Å or for 25 steps, and then, with its top image climbing and looser limits for the others, to 0.04 eV/Å or for 80 steps. A band that passes a resting place is split there. A top image that hasn't settled is then moved on its own, by BFGS. A hop is given up if its ends relax to other places, if over 0.12 eV/Å is left on its top image, or if an atom jumps over 2.2 Å between images. In a larger cell BFGS relaxes each form and saddle to 0.01 eV/Å or for 110 steps, with a saddle kept from moving along its band. Any band still running 120 minutes into the search is stopped, and so is any relaxation at 180 minutes. Within one search, any second potential only recalculates the energies, with no atom moved, and its figures aren't given here.", "The remaining notes are on the crystal's structure and ground state.", "Another structure of this formula, one built by analogy in space group P4_2/mnm, lies 33 meV per atom below the crystal.", "A non-collinear magnetic order, of which none was calculated, is likely to be lower.", "In its magnetic order, a distortion strains the crystal by up to 0.2% and shifts atoms by up to 0.04 Å, which is averaged out in the structure that is given."]}, "run_times": {"this_calculation": ["The learned potential PET-OMat, relaxations and nudged elastic bands for an interstitial's hops, then single points of the smaller cell in MACE-MPA-0 (97 atoms, at least 8 paths, minima and saddles relaxed again with 289 atoms): 39 min on 16 vCPUs (Intel Xeon)."]}}